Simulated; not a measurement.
{"subject": "Diffusion of one Al adatom on bare MgO(100)", "series": ["Adatoms on bare MgO(100), in which the adatom changes", "Al adatoms on bare faces of compounds and semiconductors, in which the substrate changes"], "substrate": "The cell has Mg₄₈O₄₈ and one adatom, in 11.87 × 11.87 Å at 90°, and is 19.7 Å high. The slab was cut from the bulk crystal, with 3 planes, of which the lowest is held. Its back is bare. Its lattice constants are r²SCAN+rVV10's. The clean slab was relaxed in each semilocal method, also from one random shake, which found nothing lower by over 0.02 eV.", "method": {"r²SCAN+rVV10": "Plane-wave PAW in the DFT code, with a cutoff of 570 eV (the middle of a smooth one), 2 × 2 k-points shifted off Γ, Gaussian smearing of 0.01 eV extrapolated to zero, and a dipole correction. Spin is collinear, with a free moment. Each site and saddle is converged to 0.03 eV/Å on DFT's own forces, and each saddle's DFT curvature along its path is negative or nearly zero, unless a doubt says otherwise. Forces had an SCF tolerance of 1e-6 eV an atom, which is looser than the default. Each energy had the default, and the program's search for lower electronic states.", "rev-vdW-DF2": "Converged in the same way in the same cell, with a cutoff of 510 eV. Its points began at r²SCAN+rVV10's, and it had no search of its own for other sites or paths.", "PBEsol": "Converged in the same way in the same cell, with a cutoff of 510 eV. Its points began at r²SCAN+rVV10's, and it had no search of its own for other sites or paths.", "HSE06+D3(BJ)": "Single points on r²SCAN+rVV10's structures, at 510 eV, with the search for lower electronic states. D3 has its published weights, under which its coefficients can jump along a path, so the barriers are HSE06's without it. Only each route's highest saddle was repeated.", "search": "The learned potential PET-MAD-S v1.6.0 and then PET-OMAD-S v1.0.0, corrected to this case's 31 r²SCAN+rVV10 points, proposed the structures. From 6 unlike places it found 2 sites and traced 1 path between sites. Exchange with the surface's atoms isn't covered. Every energy here is DFT's, but which sites a saddle joins, and the stability of each point in other directions, rest on that corrected potential. Routes that stop at a minimum beneath the surface weren't sought.", "left_out": "The energies have no zero-point or thermal part, and no spin–orbit coupling. The cell is neutral, and the surface has no defects but those named."}, "known_errors": ["Against 87 measured barriers on flat faces, mostly of metals, r²SCAN+rVV10's median error is 26% (0.08 eV), more often too high than too low, which misses our mark of 20%. Between cases that share an adatom or a substrate and differ by over 0.1 eV, it has the right order in 169 of 186 pairs, with a mean error of 47% of the mean difference. The measurements have errors too, and those of different laboratories sometimes differ severalfold. Only 9 of them aren't on metals (Ge(001), Si(001), TiO2(110), graphene), and there the median error is 31% (0.09 eV), or 26% in PBEsol.", "Against 26 measured adsorption energies of metal atoms, nearly all on metals, r²SCAN+rVV10's median error is 26% (0.53 eV; always guessing the measured median gives 15%), and it binds too strongly in 21. That misses our mark of 10%.", "A harder search from other starts, begun on another potential, was made for 19 random cases of this sort (4 slower ones, on the less symmetric faces above all, had not ended, and may do worse). It changed 1 of 18 barriers by over 0.03 eV (+0.12 eV), and 3 more had a value in only one of the searches. Rearranged structures are only met by chance, and it met one over 0.1 eV below the usual search's lowest in 4 of those cases. In one its lowest site was 0.1 eV (3%) lower.", "Thicker or wider slabs of this sort weren't tried with an adatom."], "meanings": "An adsorption energy is from the clean slab and the free atom, and is negative where the atom binds. A barrier for hopping is the highest saddle on the lowest route that was found from the adatom's lowest site to a copy of it, less that site's energy. A structure counts as rearranged, and not as a site, if an atom of the slab has left its place, or if the adatom lies over 2 Å below where it would touch the slab from above (by covalent radii).", "energies_eV": {"barrier for hopping, in the easiest direction": {"r²SCAN+rVV10": 0.468, "rev-vdW-DF2": 0.379, "PBEsol": 0.374, "HSE06": 0.441}, "adsorption energy": {"r²SCAN+rVV10": -1.474, "rev-vdW-DF2": -1.242, "PBEsol": -1.405, "HSE06+D3(BJ)": -1.515}}, "agreement_between_methods": ["The barrier for hopping spans 0.094 eV among these 4 methods, or 23% of their mean size.", "The adsorption energy spans 0.273 eV among these 4 methods, or 19% of their mean size.", "They agree on the sign of each energy that more than one of them gives."], "rates_per_second": {"about": "At 25, 100, 250 and 400 °C, for crossing one copy of that saddle from the site that its barrier counts from, by transition-state theory with no tunnelling or recrossing. Every method takes r²SCAN+rVV10's prefactors, which treat the adatom alone, on a held slab, as a quantum harmonic oscillator. The prefactors haven't been checked against measurements, and an error of 0.1 eV in a barrier changes a rate 49-fold at 25 °C and 5.6-fold at 400 °C.", "hopping, in the easiest direction": {"prefactor": "4.1e12, 4.0e12, 3.9e12, 3.9e12 (from vibrations of 3.6, 3.9 and 9.3 THz at the site, and 5.8 and 5.9 THz across the saddle)", "r²SCAN+rVV10": "5.0e4, 1.9e6, 1.2e8, 1.2e9", "rev-vdW-DF2": "1.6e6, 3.0e7, 8.8e8, 5.7e9", "PBEsol": "1.9e6, 3.6e7, 9.8e8, 6.2e9", "HSE06": "1.4e5, 4.4e6, 2.2e8, 2.0e9", "fastest_over_slowest": "39, 19, 8, 5.1"}}, "routes_in_r²SCAN+rVV10": {"barrier for hopping, in the easiest direction": "Routes of this height span the whole plane. On the corrected potential one of them has 1 move, of 3.0 Å, and advances by (0.0, 3.0) Å."}, "sites_and_saddles_in_r²SCAN+rVV10": {"lowest site": {"nearest_neighbours_A": "1 O at 1.88, 2 Mg at 2.97, 2 Mg at 3.06", "height_over_the_clean_slab's_outermost_atom_A": 2.07, "most_displaced_atom_of_the_slab": "O, by 0.19 Å", "adatom's_Bader_charge_e": 0.16, "adatom's_Hirshfeld_moment_muB": 0.54, "cell's_moment_muB": 1.0, "highest_filled_and_lowest_empty_level_at_the_sampled_k_points_from_the_vacuum_eV": {"r²SCAN+rVV10": [-3.02, -2.35], "HSE06+D3(BJ)": [-3.12, -2.05]}, "atoms_around_the_adatom_A": "Al 0.00 0.00 0.00; O 0.00 0.00 -1.88; Mg -1.54 1.54 -2.02; Mg 1.54 -1.54 -2.02; Mg -1.55 -1.55 -2.13; Mg 1.55 1.55 -2.13; O -2.97 -0.02 -2.09; O 0.02 2.97 -2.09; O -0.02 -2.97 -2.09; O 2.97 0.02 -2.09"}, "saddle of the hop": {"energy_over_the_lowest_site_eV": 0.468, "nearest_neighbours_A": "2 O at 2.41, 2 Mg at 2.66", "height_over_the_clean_slab's_outermost_atom_A": 2.05, "most_displaced_atom_of_the_slab": "Mg, by 0.14 Å", "adatom's_Bader_charge_e": 0.06, "adatom's_Hirshfeld_moment_muB": 0.54, "cell's_moment_muB": 1.0, "highest_filled_and_lowest_empty_level_at_the_sampled_k_points_from_the_vacuum_eV": {"r²SCAN+rVV10": [-3.17, -1.74], "HSE06+D3(BJ)": [-3.3, -1.59]}, "adatom's_rough_share_of_the_motion_along_the_path": 0.96, "atoms_around_the_adatom_A": "Al 0.00 0.00 0.00; O -1.43 0.00 -1.93; O 1.43 0.00 -1.93; Mg 0.00 1.62 -2.10; Mg 0.00 -1.62 -2.11; Mg -2.97 -1.50 -2.06; Mg -2.97 1.50 -2.06; Mg 2.97 -1.50 -2.06; Mg 2.97 1.50 -2.06; O -1.50 3.00 -2.09; O -1.50 -3.00 -2.09; O 1.50 -3.00 -2.09; O 1.50 3.00 -2.09"}}, "clean_surface": {"band_edges_on_a_Γ_centred_2x2_mesh_from_the_vacuum_eV": {"r²SCAN+rVV10": [-5.46, -1.36], "HSE06+D3(BJ)": [-6.11, -1.22]}, "the_same_at_the_k_points_of_the_adatom's_runs,_which_can_miss_the_edges": {"r²SCAN+rVV10": [-5.54, -1.15], "HSE06+D3(BJ)": [-6.19, -1.01]}}, "free_atom": {"moment_muB": {"r²SCAN+rVV10": 1.0, "rev-vdW-DF2": 1.0, "PBEsol": 1.0, "HSE06+D3(BJ)": 1.0}}, "run_times": ["r²SCAN+rVV10 relaxation of a clean slab (96 atoms): 101 s on 16 vCPUs (AMD EPYC).", "search for sites and paths on the learned potential PET-MAD-S v1.6.0 (97 atoms): 158 s on 8 vCPUs (AMD EPYC).", "r²SCAN+rVV10 single points that steer the search in the DFT code, 4 runs (97 atoms): 90 to 327 s each on 16 vCPUs (AMD EPYC, AMD EPYC 9755, Intel Xeon).", "search for sites and paths on the learned potential PET-OMAD-S v1.0.0, corrected to the DFT points so far, 4 runs (97 atoms): 84 to 314 s each on 8 vCPUs (AMD EPYC).", "r²SCAN+rVV10 points that settle a minimum, and its search for lower states, in the DFT code, 2 runs (97 atoms): 647 to 1,005 s each on 16 vCPUs (AMD EPYC, Intel Xeon).", "r²SCAN+rVV10 points that settle a saddle, and its search for lower states, in the DFT code, 2 runs (97 atoms): 494 to 495 s each on 16 vCPUs (AMD EPYC, Intel Xeon).", "r²SCAN+rVV10 single point of a clean slab, with the search for lower states, in the DFT code (96 atoms): 78 s on 16 vCPUs (AMD EPYC).", "r²SCAN+rVV10 states of a free atom in the DFT code (1 atoms): 332 s on 8 vCPUs (AMD EPYC).", "r²SCAN+rVV10 single point of a clean slab, for its band edges, in the DFT code (96 atoms): 11 s on one H200.", "r²SCAN+rVV10 single points for the adatom's vibrations in the DFT code, 2 runs (97 atoms): 519 to 587 s each on 16 vCPUs (AMD EPYC 9755, Intel Xeon).", "rev-vdW-DF2 relaxation of a clean slab, 2 runs (96 atoms): 23 to 86 s each on 16 vCPUs (AMD EPYC).", "rev-vdW-DF2 single point of a clean slab, with the search for lower states, in the DFT code (96 atoms): 56 s on 16 vCPUs (AMD EPYC).", "rev-vdW-DF2 states of a free atom in the DFT code (1 atoms): 164 s on 8 vCPUs (AMD EPYC).", "rev-vdW-DF2 points that settle a minimum, and its search for lower states, in the DFT code (97 atoms): 518 s on 16 vCPUs (Intel Xeon).", "rev-vdW-DF2 points that settle a saddle, and its search for lower states, in the DFT code (97 atoms): 729 s on 16 vCPUs (Intel Xeon).", "PBEsol relaxation of a clean slab, 2 runs (96 atoms): 11 to 59 s each on 16 vCPUs (AMD EPYC).", "PBEsol single point of a clean slab, with the search for lower states, in the DFT code (96 atoms): 64 s on 16 vCPUs (AMD EPYC).", "PBEsol states of a free atom in the DFT code (1 atoms): 78 s on 8 vCPUs (AMD EPYC).", "PBEsol points that settle a minimum, and its search for lower states, in the DFT code (97 atoms): 255 s on 16 vCPUs (Intel Xeon).", "PBEsol points that settle a saddle, and its search for lower states, in the DFT code (97 atoms): 249 s on 16 vCPUs (Intel Xeon).", "HSE06+D3(BJ) single point of a clean slab, with the search for lower states, in the DFT code (96 atoms): 37 s on one H200.", "HSE06+D3(BJ) states of a free atom in the DFT code (1 atoms): 80 s on 8 vCPUs (AMD EPYC).", "HSE06+D3(BJ) single point of a clean slab, for its band edges, in the DFT code (96 atoms): 11 s on one H200.", "HSE06+D3(BJ) single points, with the search for lower states, in the DFT code (97 atoms): 81 s on one H100."]}